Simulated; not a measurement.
{"formula": "V5Ga4", "space_group": "P6_3/mcm", "property": "electric field gradients and quadrupole couplings", "method": {"name": "r²SCAN", "program": "dft", "known_error": "In our tests on 74 crystals, none a known magnet or with a U, 83 quadrupole couplings lay typically 10% from the measured ones, but small ones can be far off, and in four salts with nearly degenerate d orbitals Fe's Mössbauer splittings were mostly 1.6 to 3 times too large."}, "notes": ["The gradients are for atoms at rest. Vzz is the tensor's principal value of largest size. A coupling is the size of eQVzz/h, for the isotope's tabulated quadrupole moment Q (Stone, IAEA, INDC(NDS)-0833, 2021). A site's number counts its element's sites in the structure's order.", "The gradients are those of the magnetic state, whose order, uneven filling of the orbitals or slight distortion can give a site a gradient or an asymmetry that the structure's symmetry forbids. Where it makes a site's atoms differ, the largest is given. An NQR line leaves out the hyperfine field of that order, which would split it.", "The remaining notes are on the crystal's structure and ground state.", "r²SCAN can give a metal moments that are too large, or that the real one lacks, and can choose the wrong order."], "caution": "Some of these results are doubtful; see the notes after them.", "values": {"sites": {"V1": {"Vzz_1e21_V_per_m2": -2.81, "asymmetry": 0.0, "isotope": "51V", "quadrupole_coupling_size_MHz": 3.54, "highest_NQR_line_MHz": 0.758}, "V2": {"Vzz_1e21_V_per_m2": 1.01, "asymmetry": 0.86, "isotope": "51V", "quadrupole_coupling_size_MHz": 1.27, "highest_NQR_line_MHz": 0.251}, "Ga1": {"Vzz_1e21_V_per_m2": 0.74, "asymmetry": 0.0, "Vzz_axis": "along c (towards a neighbouring Ga)", "isotope": "69Ga", "quadrupole_coupling_size_MHz": 3.08, "highest_NQR_line_MHz": 1.54}, "Ga2": {"Vzz_1e21_V_per_m2": -5.09, "asymmetry": 0.48, "Vzz_axis": "at right angles to c", "isotope": "69Ga", "quadrupole_coupling_size_MHz": 21.0, "highest_NQR_line_MHz": 10.9}}}, "structure": {"cell": {"a": 7.592, "c": 5.16}, "sites": [["V", "4d", "1/3", "2/3", 0], ["V", "6g", 0.2838, 0, 0.25], ["Ga", "2b", 0, 0, 0], ["Ga", "6g", 0.6153, 0, 0.25]], "relaxed_in": "r²SCAN", "starting_structure": "a guess, made by putting other elements into another crystal's structure, and relaxing or resizing it with learned potentials"}, "ground_state": {"method": "r²SCAN", "program": "dft", "energy_above_hull_meV_per_atom": 43, "magnetic_order": "antiferromagnetic"}, "notes_on_the_results": {"notes": ["By Löwdin's projections, Ga1's p orbital along the axis of Vzz holds 0.76 electrons, and the two across it 0.83 each on average; Ga2's p orbital along the axis of Vzz holds 0.98 electrons, and the two across it 0.83 each on average. These counts move charge from anions to cations, so they compare only between sites with like neighbours, and to about 0.03 electron. In our tests an imbalance of under 0.2 electron followed the gradient poorly.", "At V1 and V2, a coarser mesh of k-points may change the gradient by up to a quarter, or by 0.04 × 10²¹ V/m² where it is small.", "Where the asymmetry is near 1, Vzz's sign and axis say little.", "The remaining notes are on the crystal's structure and ground state.", "In its magnetic order, a distortion shifts atoms by up to 0.05 Å, which is averaged out in the structure that is given."]}, "run_times": {"this_property": ["r²SCAN single point with electric field gradients, 2 runs (18 atoms, spin-polarised): 85 s (490 k-points) and 2.6 min (1,053 k-points) on 16 vCPUs (AMD EPYC).", "r²SCAN single point (18 atoms, 490 k-points, spin-polarised): 3.5 min on 16 vCPUs (Intel Xeon).", "Together these used 2.0 vCPU-hours."]}}